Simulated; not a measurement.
{"formula": "RbCrO3Cl", "space_group": "P2_1/c", "property": "spin–orbit splittings at the band edges", "method": {"name": "r²SCAN with spin–orbit coupling", "program": "dft", "known_error": "In our tests on 11 semiconductors with no atom heavier than tellurium, r²SCAN's split-off energies were typically 5% under the measured ones (in Carrier and Wei, arXiv:cond-mat/0403409), while its gaps are usually too narrow, and its spin splittings have had only one test against measurement (Sakano et al., arXiv:1205.3005)."}, "notes": ["The bands, and so the gap, were made self-consistent with spin–orbit coupling, with no atom moved.", "The crystal has an inversion, which with time reversal keeps every level twofold, so no band's spins are split.", "Coordinates of k are in the reciprocal axes of the conventional cell.", "The remaining notes are on the crystal's structure and ground state.", "In a chromate or an alkali metal's vanadate, the gap in r²SCAN can be too wide, as four were by 15 to 23% in our tests."], "values": {"r²SCAN_gap_without_the_coupling_eV": 3.13, "r²SCAN_gap_with_the_coupling_eV": 3.13, "valence_top_at": "zone-boundary point k = (0, 0.5, 0)", "conduction_bottom_at": "near k = (0.5, 0, −0.17)", "valence_spin_splitting_meV": 0, "valence_spin_splitting_coefficient_α_eV_Å": 0, "conduction_spin_splitting_meV": 0, "conduction_spin_splitting_coefficient_α_eV_Å": 0}, "structure": {"cell": {"a": 8.038, "b": 7.583, "c": 8.023, "beta": 90.9}, "sites": [["Rb", "4e", 0.1833, 0.1446, 0.1353], ["Cr", "4e", 0.2223, 0.6275, 0.1299], ["Cl", "4e", 0.4521, 0.7213, 0.6411], ["O", "4e", 0.0718, 0.7341, 0.6178], ["O", "4e", 0.2072, 0.5113, 0.2953], ["O", "4e", 0.2233, 0.5011, 0.9707]], "relaxed_in": "r²SCAN", "starting_structure": "a measured one from the Crystallography Open Database"}, "ground_state": {"method": "r²SCAN", "program": "dft", "energy_above_hull_meV_per_atom": 5, "magnetic_order": "none"}, "notes_on_the_results": {"notes": ["Without the coupling, neither edge is a threefold level that lies clear of the other bands, so no split-off energy is given."]}, "run_times": {"this_property": ["r²SCAN+SOC single point with band energies (24 atoms, 3×3×3 k-mesh, with a search for the band edges over many further k-points): 32 s on 16 vCPUs (AMD EPYC)."]}}